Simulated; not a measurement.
{"title": "HF replacing NH₂ on (*N)₃Si(NH₂), with H₂O as the proton's relay, on amorphous Si₃N₄ with 4.3 NH₂ and 4.3 NH per nm², at site 3", "sort": "exchange of an end group", "process": "chemical etching, by neutral molecules or atoms in a vacuum, with no ions, light or solvent", "equation": "(*N)₃Si(NH₂) + HF(g) + H₂O(g) → (*N)₃SiF + H₂O(g) + NH₃(g)", "notation": "A star marks an atom that is bound to the rest of the solid, a dot a dangling bond, and (g) one molecule or atom in the gas.", "surface": "amorphous Si₃N₄ with 4.3 NH₂ and 4.3 NH per nm². The values are those of this slab's site 3 alone, and a glass's other sites can differ widely, even with the same formula.", "molecules": ["HF, hydrogen fluoride", "H₂O, water"], "series": [{"series": "A molecule breaks one of a surface atom's bonds (the etchant: HF; the surface: amorphous Si₃N₄ with 4.3 NH₂ and 4.3 NH per nm²; the site: 3; the bond: to NH₂; the atom's end groups: (NH₂); the atom's bonds to the solid: 3)", "what_changes": "the proton's relay", "here": "H₂O"}, {"series": "A molecule breaks one of a surface atom's bonds (the etchant: HF; the proton's relay: H₂O; the atom's end groups: (NH₂); the atom's bonds to the solid: 3; the kind of bond: an end group's)", "what_changes": "the surface and its site", "here": "amorphous Si₃N₄ with 4.3 NH₂ and 4.3 NH per nm²; site 3; (*N)₃Si(NH₂); bond to NH₂"}], "method": {"slab": "The slab was cut from a glass that learned NEP potentials quenched from the melt, and that r²SCAN+rVV10 relaxed to zero stress. Its lower part is held, and the cut bonds there are capped with H. The learned PET-MAD-S 1.6 annealed both the glass and the slab's top, and r²SCAN+rVV10 then chose among several forms. For this record DFT relaxed all but the 39 held atoms of the slab's 105 (Si₃₁N₄₆H₂₈), in a periodic cell of 10.73 by 10.87 Å at 87° (1.16 nm²) that is 25 Å high. The cell's sides and the held atoms' places were set beforehand, with our DFT code, another plane-wave PAW code.", "dft": "Plane-wave PAW DFT in VASP 6.6.1, with a cutoff of 500 eV, the Γ point alone, Gaussian smearing of 0.01 eV and a dipole correction. Each gas is one molecule in a box, at the same cutoff. The PAW datasets are VASP's F_GW_new, H_GW, N_GW_new, O_GW_new and Si, whose projectors are applied in real space on slabs. Structures were converged on r²SCAN+rVV10's own forces, to 0.03 eV/Å unless a doubt says otherwise, by our optimiser, in which a learned potential only chooses the next point. Each energy is then a single point from a fresh start, with its total moment held at a whole number. Where a closed shell on a slab had orbitals that polarise easily, or a narrow gap, a start with opposed moments was tried too, and a triplet if that won, if the gap was narrow or, in r²SCAN+rVV10, if one atom had filled and empty levels close together. A molecule with a small gap was tried at other total moments. Other methods began from r²SCAN+rVV10's moments, and on a slab kept an open shell's total. The lowest state is given, and that search can miss a lower one. The values in HSE06-D3(BJ), rev-vdW-DF2 and RPBE are such single points on r²SCAN+rVV10's structures, and not those methods' own minima or saddles. RPBE has no dispersion term, so can put a state that dispersion binds, as it does a large adsorbed molecule, far too high. Short launches in RPBE start each run, seed its spins, and print the charges of r²SCAN+rVV10's orbitals, which they then hold still. Their energies and forces, of which VASP can warn, aren't used. HSE06's exact exchange is on VASP's coarser grid (PRECFOCK = Fast), which by an estimate puts about 1% of such cases off by 0.02 to 0.05 eV, or over 10% of a small value.", "search": "Paths were searched with the potential PET-MAD (PET-MAD-S 1.6, learned from r²SCAN without spin), with D3(BJ) added. From 1 choice of reacting atoms it relaxed 162 poses with the bonds half made, tried to climb from 12 of them to saddles, and drove the bonds from 16 other starts, and found 17 paths, repeats included. 6 of the lowest paths were then tried in DFT. The record gives one that runs downhill from the gas if there is one, and otherwise the lowest, preferring those without side reactions. Each saddle has a negative curvature in DFT, and was followed down on both sides. A lower path, or another reaction altogether, may exist. Any barrier between the gas and the path's start wasn't searched for in DFT. Beside those counts, a second search from 28 new starts, with another learned potential, offered DFT two further paths. The lowest product was also sought by a second search, from new starts. Adsorbed forms were then sought again, by 347 relaxations on PET-MAD, this time also keeping those in which a proton passes to a base. Some began on the nearby NH₂ groups, which was only tried for hydrogen halides. DFT relaxed 3 of the new forms.", "zero_point_terms": "They are harmonic, from the vibrations of 12 atoms at and around the reacting bonds, with all the others held. DFT's are from central differences of 0.03 Å, which soften the turning of an X–H, so that a free H₂'s or HF's reads up to about 200i cm⁻¹. "}, "known_errors": ["Where 17 saddles from the same search were set against experiments, mostly for small molecules on silicon and metals, r²SCAN+rVV10's energy from the gas was off by 0.38 eV on average (70% of their mean size), and too low in 16. Against seven measured activation energies of eliminations from silanes, halodisilanes and germanes in the gas, r²SCAN+rVV10 with zero-point terms was off by 0.18 eV on average (8%), and missed our mark on the changes between like reactions (0.28 eV off, or about 100% of their mean size). On those molecules ωB97M-V (7%) and CCSD(T) (5%) met our marks. The highest step of one atom's removal didn't predict the measured activation energies of eight whole etches of Si and SiO₂, and missed our mark. Three of those, all by halogens or their atoms, had a stage for which no path to a stable product was found, and the other five were off by 0.8 eV on average (about 80%). These checks, and any counts of repeated searches, are from calculations in our DFT code, another code. The quickest 26 of 28 steps that were searched afresh in both codes had the same sort of outcome, though in one a search found only a part of the path. Their r²SCAN+rVV10 barriers and other energies differed by a mean 0.018 eV (under 2%), and by at most 0.05 eV but for two reaction energies (0.13 and 0.28 eV), whose searches probably found different products. The other 2 weren't compared.", "In a random 44 steps with a whole barrier, a harder search from another seed moved that by a mean 0.04 eV (3%), and lowered no highest saddle by over 0.05 eV, but in two it found only a barrier 0.3 or 0.5 eV (5 or 48%) higher. Of eight with a partial or stray path, it lowered one by 1.05 eV (75% of those barriers' mean). Of 11 with no barrier, it gave a saddle in one. ", "Energies are electronic ones, extrapolated to no smearing, with no zero-point, thermal or entropy terms and no spin–orbit coupling. They hold for this slab and coverage, and the slab's size wasn't varied for this case.", "A lower adsorbed form may still lie nearby. "], "doubts": ["This is one patch of 1.2 nm² of one glass, whose sites differ from each other and from other patches'. Its top has tetrahedra that share an edge, which may be unusually reactive.", "Some of these results are doubtful; see the notes after them."], "reacting_bonds": {"mechanism_searched": "The reacting Si atom gains F, and the N atom from which it parts gains H. The proton goes by way of H₂O, which takes it and gives up one of its own.", "site_and_mechanism": "by a relay", "bonds_to_form": ["Si63–F106", "O108–H107", "N97–H109"], "bonds_to_break": ["F106–H107", "O108–H109", "Si63–N97"]}, "outcome": "One saddle was found on the path. The step's largest rise is from the path's end to the products apart.", "values": [{"quantity": "barrier, for a later part of the step", "definition": "The energy of the saddle less that of the adsorbed complex. The path itself starts 0.78 eV above the latter, and no barrier between those two was calculated.", "eV": {"r²SCAN+rVV10": 0.95, "HSE06-D3(BJ)": 1.07, "rev-vdW-DF2": 0.94, "RPBE": 0.97}, "agreement": "The slab's 3 methods with dispersion span 0.13 eV, or 14% of r²SCAN+rVV10's value.", "zero_point_term_to_add_eV": {"r²SCAN+rVV10": 0.03}}, {"quantity": "saddle's energy from the gas, for a later part of the step", "definition": "The energy of the saddle less that of the reactants apart. It's negative where the saddle lies below the gas's level.", "eV": {"r²SCAN+rVV10": -0.74, "HSE06-D3(BJ)": -0.53, "rev-vdW-DF2": -0.64, "RPBE": 0.23}, "agreement": "The slab's 3 methods with dispersion agree on the sign, and span 0.21 eV, or 28% of r²SCAN+rVV10's value. RPBE, without dispersion, has the opposite sign to r²SCAN+rVV10.", "zero_point_term_to_add_eV": {"r²SCAN+rVV10": 0.22}}, {"quantity": "reverse barrier, for a part of the step", "definition": "The energy of the saddle less that of the path's end.", "eV": {"r²SCAN+rVV10": 1.31, "HSE06-D3(BJ)": 1.37, "rev-vdW-DF2": 1.25, "RPBE": 1.64}, "agreement": "The slab's 3 methods with dispersion span 0.12 eV, or 9% of r²SCAN+rVV10's value.", "zero_point_term_to_add_eV": {"r²SCAN+rVV10": 0.04}}, {"quantity": "largest rise", "definition": "Each method's own largest rise from one state to a later one, between the reactants and the products, among the states that it calculated. In r²SCAN+rVV10 it's from the path's end to the products apart.", "eV": {"r²SCAN+rVV10": 0.99, "HSE06-D3(BJ)": 1.07, "rev-vdW-DF2": 0.94, "RPBE": 0.97}, "agreement": "The slab's 3 methods with dispersion span 0.13 eV, or 13% of r²SCAN+rVV10's value.", "zero_point_term_to_add_eV": {"r²SCAN+rVV10": -0.13}}, {"quantity": "adsorption energy", "definition": "The energy of the adsorbed complex less that of the reactants apart. It's negative where the gas binds, before it reacts. Only places near the reacting sites were searched.", "eV": {"r²SCAN+rVV10": -1.69, "HSE06-D3(BJ)": -1.6, "rev-vdW-DF2": -1.58, "RPBE": -0.73}, "agreement": "The slab's 3 methods with dispersion agree on the sign, and span 0.11 eV, or 7% of r²SCAN+rVV10's value. RPBE, without dispersion, has the same sign as r²SCAN+rVV10.", "zero_point_term_to_add_eV": {"r²SCAN+rVV10": 0.19}}, {"quantity": "reaction energy", "definition": "The energy of the products apart less that of the reactants apart. It's negative where the step releases energy. The surface after was relaxed from this path's end, and may not be in its lowest form.", "eV": {"r²SCAN+rVV10": -1.06, "HSE06-D3(BJ)": -0.95, "rev-vdW-DF2": -0.98, "RPBE": -1.18}, "agreement": "The slab's 3 methods with dispersion agree on the sign, and span 0.11 eV, or 10% of r²SCAN+rVV10's value. RPBE, without dispersion, has the same sign as r²SCAN+rVV10.", "zero_point_term_to_add_eV": {"r²SCAN+rVV10": 0.05}}, {"quantity": "reaction energy before anything leaves", "definition": "The energy of the path's end less that of the reactants apart.", "eV": {"r²SCAN+rVV10": -2.05, "HSE06-D3(BJ)": -1.9, "rev-vdW-DF2": -1.89, "RPBE": -1.41}, "agreement": "The slab's 3 methods with dispersion agree on the sign, and span 0.16 eV, or 8% of r²SCAN+rVV10's value. RPBE, without dispersion, has the same sign as r²SCAN+rVV10.", "zero_point_term_to_add_eV": {"r²SCAN+rVV10": 0.18}}, {"quantity": "desorption energy of what leaves", "definition": "The energy of the products apart less that of the path's end. It includes the surface's relaxation afterwards, and no barrier to it was searched for.", "eV": {"r²SCAN+rVV10": 0.99, "HSE06-D3(BJ)": 0.95, "rev-vdW-DF2": 0.91, "RPBE": 0.23}, "agreement": "The slab's 3 methods with dispersion agree on the sign, and span 0.08 eV, or 8% of r²SCAN+rVV10's value. RPBE, without dispersion, has the same sign as r²SCAN+rVV10.", "zero_point_term_to_add_eV": {"r²SCAN+rVV10": -0.13}}], "notes": ["A separate search over sites and conformers found no product of this equation alone that lies more than 0.05 eV below this path's.", "No rate is given, since the barrier or the vibrations that were calculated don't support one."], "states": {"about": "All of these are r²SCAN+rVV10's, unless a key names another method. An atom's number is its place in the cell, and a bonded neighbour is any atom within about 1.3 times the sum of the covalent radii, which at a saddle can be a mere contact. Energies count from the surface before the step, with any arriving gas far away. An imaginary wavenumber is from DFT's curvature along a direction that the optimiser's model gave, so its size is roughly a lower limit. Stiff vibrations are the harmonic ones above 1300 cm⁻¹, of the atoms around the reacting bonds alone. A slab's gap and edges are those of the whole thin slab at its k-points, surface states and underside included, so they aren't the material's own. Where a molecule has no bound empty level, its LUMO is a state of its box. The dipole is the whole cell's, and is positive where its positive end is on top. Bader's charges are from VASP's smooth valence density, in basins that critic2 found, and in tests lay up to 0.23 e from those of our DFT code (about 6% of Si's, and 10% of H's). ", "in_order": [{"state": "the surface before the step", "is": "a minimum", "lengths_Å": {"Si63–N97": 1.72}, "stiff_vibrations_per_cm": [1545, 3506, 3606], "bonded_neighbours_Å": {"Si63": "N97 1.72, N66 1.75, N53 1.77, N45 1.77", "N97": "H98 1.01, H99 1.01, Si63 1.72"}, "bader_charges_e": {"Si63": 3.08, "N97": -1.66}, "gap_eV": {"r²SCAN+rVV10": 3.74, "HSE06-D3(BJ)": 4.34}, "band_edges_from_the_vacuum_eV": {"r²SCAN+rVV10": {"highest_filled": -4.52, "lowest_empty": -0.78}, "HSE06-D3(BJ)": {"highest_filled": -5.17, "lowest_empty": -0.83}}, "dipole_e_Å": 0.48}, {"state": "the first arriving gas", "is": "a molecule of HF", "lengths_Å": {"F106–H107": 0.92}, "stiff_vibrations_per_cm": [4055], "bonded_neighbours_Å": {"F106": "H107 0.92", "H107": "F106 0.92"}, "bader_charges_e": {"F106": -0.77, "H107": 0.77}, "homo_lumo_gap_eV": {"r²SCAN+rVV10": 9.72, "HSE06-D3(BJ)": 10.73}}, {"state": "the second arriving gas", "is": "a molecule of H₂O", "lengths_Å": {"O108–H109": 0.96}, "stiff_vibrations_per_cm": [1629, 3778, 3882], "bonded_neighbours_Å": {"O108": "H109 0.96, H110 0.96", "H109": "O108 0.96"}, "bader_charges_e": {"O108": -1.25, "H109": 0.62}, "homo_lumo_gap_eV": {"r²SCAN+rVV10": 7.19, "HSE06-D3(BJ)": 7.95}}, {"state": "the adsorbed complex", "is": "a minimum off the path, the lowest that was found with the gas whole, which may lie at another site", "energy_eV": -1.69, "lengths_Å": {"O108–H107": 1.32, "F106–H107": 1.05, "O108–H109": 1.02, "H109–N97": 1.65, "H110–N57": 1.86}, "stiff_vibrations_per_cm": [1415, 1567, 1706, 1887, 2785, 3285, 3412, 3507], "bonded_neighbours_Å": {"N57": "Si42 1.76, Si52 1.78, Si69 1.80", "N97": "H98 1.02, H99 1.02, Si63 1.76", "F106": "H107 1.05", "H107": "F106 1.05", "O108": "H110 0.99, H109 1.02", "H109": "O108 1.02", "H110": "O108 0.99"}, "bader_charges_e": {"N57": -2.27, "N97": -1.62, "F106": -0.82, "H107": 0.73, "O108": -1.32, "H109": 0.64, "H110": 0.64, "sum over the atoms from the gas": -0.13}, "gap_eV": {"r²SCAN+rVV10": 3.98, "HSE06-D3(BJ)": 4.74}, "dipole_e_Å": 0.1}, {"state": "the path's start", "is": "a minimum", "energy_eV": -0.91, "lengths_Å": {"Si63–F106": 1.8, "O108–H107": 0.98, "N97–H109": 1.02, "F106–H107": 1.73, "O108–H109": 3.28, "Si63–N97": 1.96}}, {"state": "the saddle", "is": "a saddle", "energy_eV": -0.74, "lengths_Å": {"Si63–F106": 1.68, "O108–H107": 0.97, "N97–H109": 1.01, "F106–H107": 1.9, "O108–H109": 3.5, "Si63–N97": 2.43}, "angles_deg": {"H107–F106–Si63": 161, "N97–Si63–F106": 68, "F106–H107–O108": 143, "H109–O108–H107": 57, "O108–H109–N97": 130, "Si63–N97–H109": 102}, "stiff_vibrations_per_cm": [1619, 1629, 1663, 3426, 3525, 3562, 3576, 3753], "bonded_neighbours_Å": {"Si63": "F106 1.68, N66 1.76, N45 1.79, N53 1.80", "N97": "H109 1.01, H98 1.01, H99 1.02", "F106": "Si63 1.68", "H107": "O108 0.97", "O108": "H107 0.97, H110 0.98", "H109": "N97 1.01"}, "bader_charges_e": {"Si63": 3.08, "N97": -1.3, "F106": -0.88, "H107": 0.65, "O108": -1.31, "H109": 0.44}, "gap_eV": {"r²SCAN+rVV10": 3.66, "HSE06-D3(BJ)": 4.37}, "dipole_e_Å": 0.37}, {"state": "the path's end", "is": "a minimum", "energy_eV": -2.05, "lengths_Å": {"Si63–F106": 1.63, "O108–H107": 0.96, "N97–H109": 1.02, "F106–H107": 2.17, "O108–H109": 4.81, "Si63–N97": 5.3}, "stiff_vibrations_per_cm": [1650, 1662, 1665, 3426, 3495, 3538, 3567, 3787], "bonded_neighbours_Å": {"Si63": "F106 1.63, N53 1.73, N66 1.73, N45 1.75", "N97": "H99 1.01, H98 1.02, H109 1.02", "F106": "Si63 1.63", "H107": "O108 0.96", "O108": "H107 0.96, H110 0.98", "H109": "N97 1.02"}, "bader_charges_e": {"Si63": 3.12, "N97": -1.26, "F106": -0.88, "H107": 0.63, "O108": -1.29, "H109": 0.43}, "gap_eV": {"r²SCAN+rVV10": 3.94, "HSE06-D3(BJ)": 4.65}, "dipole_e_Å": 0.21}, {"state": "the surface after the step", "is": "a minimum", "lengths_Å": {"Si63–F106": 1.61}, "bonded_neighbours_Å": {"Si63": "F106 1.61, N53 1.74, N66 1.74, N45 1.75", "F106": "Si63 1.61"}, "bader_charges_e": {"Si63": 3.13, "F106": -0.87}, "gap_eV": {"r²SCAN+rVV10": 3.86, "HSE06-D3(BJ)": 4.51}, "band_edges_from_the_vacuum_eV": {"r²SCAN+rVV10": {"highest_filled": -4.72, "lowest_empty": -0.86}, "HSE06-D3(BJ)": {"highest_filled": -5.37, "lowest_empty": -0.86}}, "dipole_e_Å": 0.34}, {"state": "the first leaving gas", "is": "a molecule of H₂O", "lengths_Å": {"O108–H107": 0.96}, "stiff_vibrations_per_cm": [1633, 3778, 3882], "bonded_neighbours_Å": {"H107": "O108 0.96", "O108": "H107 0.96, H110 0.96"}, "bader_charges_e": {"H107": 0.61, "O108": -1.22}, "homo_lumo_gap_eV": {"r²SCAN+rVV10": 7.2, "HSE06-D3(BJ)": 7.95}}, {"state": "the second leaving gas", "is": "a molecule of NH₃", "lengths_Å": {"N97–H109": 1.01}, "stiff_vibrations_per_cm": [1664, 1665, 3450, 3570, 3575], "bonded_neighbours_Å": {"N97": "H98 1.01, H109 1.01, H99 1.01", "H109": "N97 1.01"}, "bader_charges_e": {"N97": -1.24, "H109": 0.42}, "homo_lumo_gap_eV": {"r²SCAN+rVV10": 6.21, "HSE06-D3(BJ)": 6.75}}]}, "structures": {"about": "Positions in Å of the reacting groups and the atoms that hold them, with the vacuum along +z. The minima and saddles are r²SCAN+rVV10's. The slab is periodic in its plane, so two bonded atoms may be printed a cell apart.", "the path's start": "N45 2.27 5.36 11.24; N53 -0.14 4.11 11.87; Si63 1.60 4.33 12.54; N66 2.22 2.69 12.60; N97 0.75 4.89 14.21; H98 -0.22 5.20 14.10; H99 0.76 4.02 14.77; F106 2.98 4.85 13.58; H107 3.88 6.13 14.31; O108 4.34 6.85 14.79; H109 1.32 5.58 14.68; H110 4.09 7.64 14.30", "the saddle": "N45 2.25 5.35 11.23; N53 -0.15 4.12 11.89; Si63 1.54 4.30 12.48; N66 2.19 2.67 12.57; N97 0.37 5.18 14.42; H98 -0.63 5.32 14.39; H99 0.61 4.57 15.20; F106 2.60 4.86 13.67; H107 3.92 5.91 14.54; O108 4.26 6.81 14.63; H109 0.84 6.07 14.57; H110 3.76 7.26 13.92", "the path's end": "N45 2.31 5.34 11.29; N53 -0.22 4.12 11.82; Si63 1.43 4.24 12.33; N66 2.23 2.72 12.59; N97 -1.25 7.19 15.82; H98 -0.71 8.05 15.71; H99 -1.13 6.88 16.78; F106 1.41 4.94 13.80; H107 3.30 5.63 14.59; O108 3.94 6.33 14.44; H109 -0.80 6.50 15.23; H110 3.53 6.86 13.73"}, "notes_on_the_results": {"doubts": ["The path's start lies 0.78 eV above the adsorbed complex. No path up to it was converged, so a higher saddle may lie there.", "At the path's start F106–H107 and O108–H109 parted already. No saddle was located for that, and one may lie higher.", "One of the potential's lowest adsorbed complexes reacted as DFT relaxed it, by this step or another, so there may be a way with no barrier."]}, "run_times": ["search for the step's paths with the learned potential PET-MAD and D3(BJ) (110 atoms): 5,801 s on 16 vCPUs (AMD EPYC).", "starts for a second search with the learned potential PET-MAD and D3(BJ) (110 atoms): 357 s on 8 vCPUs (AMD EPYC).", "searches for saddles and their ends with a learned potential, and not DFT (110 atoms): 126 s on one shared H100.", "single points on a second search's paths with the learned potential PET-MAD and D3(BJ) (110 atoms): 197 s on 4 vCPUs (AMD EPYC).", "r²SCAN+rVV10 relaxation in VASP, with the learned potential PET-MAD choosing the steps, 16 runs (103 to 110 atoms): 159 to 841 s each on 32 vCPUs (AMD EPYC, Intel Xeon).", "r²SCAN+rVV10 single point in VASP, after a rough start in RPBE, 19 runs (103 to 110 atoms): 152 to 425 s each on 32 vCPUs (AMD EPYC, Intel Xeon).", "r²SCAN+rVV10 relaxation of a molecule in VASP, with the learned potential PET-MAD choosing the steps, 5 runs (2 to 4 atoms): 79 to 112 s each on 8 vCPUs (AMD EPYC).", "r²SCAN+rVV10 single point of a molecule in VASP, after a rough start in RPBE, 5 runs (2 to 4 atoms): 91 to 98 s each on 8 vCPUs (AMD EPYC, Intel Xeon).", "r²SCAN+rVV10 search for saddles and their ends in VASP, with the learned potential PET-MAD choosing the steps (110 atoms): 3,114 s on 32 vCPUs (Intel Xeon).", "search for the lowest product with the learned potential PET-MAD and D3(BJ), 2 runs (107 to 110 atoms): 382 to 423 s each on 16 vCPUs (AMD EPYC).", "first guesses at the step's saddles with the learned potential PET-MAD and D3(BJ) (107 atoms): 520 s on 16 vCPUs (AMD EPYC).", "relaxations with a learned potential, and not DFT (103 atoms): 23 s on one shared H100.", "checks of the proposed structures with the learned potential PET-MAD and D3(BJ) (107 atoms): 50 s on 8 vCPUs (AMD EPYC).", "rev-vdW-DF2 single point of a molecule in VASP, after a rough start in RPBE, 4 runs (2 to 4 atoms): 33 to 38 s each on 8 vCPUs (AMD EPYC, Intel Xeon).", "RPBE single point of a molecule in VASP, after a rough start in RPBE, 4 runs (2 to 4 atoms): 18 to 20 s each on 8 vCPUs (AMD EPYC, Intel Xeon).", "HSE06-D3(BJ) single point of a molecule in VASP, after a rough start in RPBE, 4 runs (2 to 4 atoms): 25 to 30 s each on 8 vCPUs (AMD EPYC, Intel Xeon).", "rev-vdW-DF2 single point in VASP, after a rough start in RPBE, 5 runs (103 to 110 atoms): 113 to 186 s each on 16 vCPUs (AMD EPYC, Intel Xeon).", "RPBE single point in VASP, after a rough start in RPBE, 5 runs (103 to 110 atoms): 110 to 138 s each on 16 vCPUs (AMD EPYC).", "HSE06-D3(BJ) single point in VASP, after a rough start in RPBE, 5 runs (103 to 110 atoms): 167 to 253 s each on 32 vCPUs (AMD EPYC, Intel Xeon).", "r²SCAN+rVV10 force constants by finite differences in VASP, 5 runs (103 to 110 atoms): 1,098 to 3,842 s each on 32 vCPUs (AMD EPYC, Intel Xeon).", "r²SCAN+rVV10 force constants by finite differences in VASP, 4 runs (2 to 4 atoms): 263 to 486 s each on 8 vCPUs (AMD EPYC, Intel Xeon).", "search for adsorbed complexes with the learned potential PET-MAD and D3(BJ), 3 runs (110 atoms): 550 to 784 s each on 16 vCPUs (AMD EPYC, Intel Xeon)."]}